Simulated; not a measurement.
{"material": "amorphous Zn₀.₆Ba₀.₄O₁ on GaN", "family": "amorphous insulators on GaN and silicon carbide", "design": {"channel": "GaN", "host": "Zn", "guest": "Ba", "share": 0.4, "nitrogen": 0}, "what": "one cell of amorphous Zn₀.₆Ba₀.₄O₁", "formula": "Ba23Zn34O57", "method": "Quenched from the melt with the learned potential PET-MAD, which also gave the vibrations, and relaxed with its cell in r²SCAN (our DFT code). The gap with vibrations is from one snapshot, so its difference from the gap at rest is noisy. A gap is at Γ. It passes over one filled level for every 20 anions, and up to as many empty ones that are spread over fewer than ten atoms. The optical permittivity is from r²SCAN in VASP.", "check_against_measurements": {"summary": "Barriers for holes were compared with 18 photoemission values from three groups, mostly of simple oxides on GaN. A change of insulator within one group's values was 0.63 eV off, against 1.03 eV for predicting no change, but among the metal oxides alone it was hardly better than predicting no change. Barriers for electrons failed the same check (1.6 eV off, no better than no change), and oxynitrides, the interface's own dipole and the other properties are unchecked.", "properties": {"barrier for holes": {"bar": "missed, with an error in a change of 0.63 eV, where 0.5 was allowed and predicting no change gives 1.03", "least_change_taken_as_resolved": "0.65 eV"}}, "failed": {"barrier for electrons": "an error in a change of 1.63 eV, against a bar of 0.50 and 1.60 for predicting no change"}}, "known_limit": "Against 12 measured cases on GaN and SiC, ten of this method's conduction edges were within about 0.8 eV, as often high as low. MgO's was about 3 eV too low, and that of an oxide of Al and Ti 1.5 eV too high. So a change in the barrier for electrons between insulators was no better than predicting none.", "caveats": ["By our own rule, a cell is partly crystallised if its cations' strongest Bragg peak is over half a perfect crystal's. Glassy ones have 0.15 to 0.4 of it, and some lie between.", "The hybrid's gaps of these glasses can miss those of real films by about 2 eV either way. Silica's is 9.9 eV against a measured 8.9 (Afanas'ev and Stesmans, 2000), and MgO's barriers on GaN are 2.3 eV for holes and 0.1 for electrons, against a measured 1.2 and 2.8 (Supardan and colleagues, 2019)."], "quench_ps": 13.8, "partly_crystallised": false, "density_g_cm3": 5.131, "optical_permittivity_zz": 3.575, "gap_ev": {"r2scan": 2.133, "hse06": 3.202, "dielectric_dependent_pbe0": 4.194, "dielectric_dependent_pbe0_with_vibrations": 4.026}, "cations": {"Ba": {"anions_around": 5.522, "median_bond_angstrom": 2.712}, "Zn": {"anions_around": 3.647, "median_bond_angstrom": 1.953}}, "largest_force_left_ev_angstrom": 0.049, "structure_from_learned_potential": {"lattice_angstrom": [[12.691, 0.0, 0.0], [0.0, 12.691, 0.0], [0.0, 0.0, 12.691]], "sites_fractional": [["O", 0.3473, 0.2737, 0.4054], ["O", 0.9312, 0.8924, 0.4779], ["O", 0.6355, 0.9371, 0.0828], ["Ba", 0.8706, 0.9617, 0.7748], ["O", 0.4217, 0.3759, 0.9105], ["Zn", 0.9772, 0.4528, 0.7992], ["Ba", 0.1172, 0.2304, 0.4622], ["Zn", 0.5119, 0.0204, 0.603], ["Zn", 0.441, 0.3915, 0.0629], ["Zn", 0.8259, 0.3035, 0.8601], ["Zn", 0.6398, 0.5975, 0.3774], ["O", 0.6959, 0.4514, 0.3626], ["O", 0.0617, 0.6714, 0.6624], ["O", 0.1987, 0.2456, 0.9199], ["O", 0.1863, 0.6495, 0.148], ["Zn", 0.0602, 0.5313, 0.6082], ["Ba", 0.7883, 0.2496, 0.2773], ["Zn", 0.2409, 0.0772, 0.6228], ["Zn", 0.0728, 0.855, 0.9798], ["Zn", 0.6105, 0.1611, 0.4468], ["O", 0.4019, 0.0527, 0.9529], ["Ba", 0.8909, 0.7001, 0.4947], ["Ba", 0.2248, 0.1121, 0.0688], ["Ba", 0.3761, 0.1821, 0.7967], ["O", 0.7231, 0.5238, 0.9985], ["O", 0.633, 0.6284, 0.2231], ["O", 0.7192, 0.0824, 0.5084], ["Zn", 0.4108, 0.2629, 0.5432], ["Ba", 0.0172, 0.9425, 0.2949], ["Zn", 0.1974, 0.5914, 0.7583], ["O", 0.8228, 0.9123, 0.2422], ["O", 0.9647, 0.3414, 0.2511], ["Ba", 0.5408, 0.9244, 0.8684], ["O", 0.421, 0.5224, 0.149], ["O", 0.4826, 0.5865, 0.3908], ["O", 0.6779, 0.3383, 0.8408], ["Zn", 0.6843, 0.366, 0.4791], ["O", 0.3073, 0.6407, 0.6684], ["Ba", 0.7115, 0.9099, 0.41], ["O", 0.1525, 0.6708, 0.8821], ["O", 0.2296, 0.0237, 0.7654], ["Ba", 0.3261, 0.7409, 0.0341], ["O", 0.144, 0.4324, 0.5285], ["O", 0.8109, 0.2864, 0.5037], ["Zn", 0.8901, 0.3843, 0.5851], ["Zn", 0.2751, 0.2902, 0.2644], ["Ba", 0.5392, 0.1464, 0.098], ["Ba", 0.7099, 0.6594, 0.8288], ["Ba", 0.056, 0.1865, 0.7892], ["O", 0.1638, 0.0081, 0.5107], ["O", 0.7892, 0.7144, 0.068], ["O", 0.7348, 0.8547, 0.8567], ["Zn", 0.7565, 0.0022, 0.1513], ["O", 0.5633, 0.1569, 0.3098], ["Ba", 0.1866, 0.8322, 0.6997], ["Zn", 0.8688, 0.7862, 0.171], ["O", 0.7574, 0.141, 0.1092], ["O", 0.1863, 0.2196, 0.6474], ["Zn", 0.8646, 0.1359, 0.4944], ["Zn", 0.2686, 0.5178, 0.1666], ["O", 0.9338, 0.5076, 0.5219], ["Zn", 0.2735, 0.3709, 0.932], ["Zn", 0.7193, 0.8294, 0.0023], ["Zn", 0.0181, 0.9931, 0.5404], ["Zn", 0.8794, 0.1425, 0.0195], ["Ba", 0.3742, 0.059, 0.383], ["Zn", 0.0439, 0.6863, 0.1695], ["O", 0.6898, 0.7089, 0.4663], ["O", 0.9062, 0.589, 0.8284], ["O", 0.4355, 0.7809, 0.2075], ["O", 0.2087, 0.9128, 0.003], ["Zn", 0.4749, 0.6372, 0.2412], ["O", 0.5402, 0.6469, 0.725], ["Ba", 0.7126, 0.1902, 0.6883], ["O", 0.9066, 0.3367, 0.7231], ["Zn", 0.5475, 0.8289, 0.1333], ["O", 0.8553, 0.1485, 0.8723], ["O", 0.5624, 0.0665, 0.7296], ["Zn", 0.4098, 0.7028, 0.7624], ["O", 0.1723, 0.1723, 0.2673], ["O", 0.5902, 0.3441, 0.1024], ["O", 0.2188, 0.473, 0.0232], ["Zn", 0.009, 0.6976, 0.8108], ["O", 0.943, 0.0963, 0.6207], ["Zn", 0.1231, 0.5899, 0.0047], ["O", 0.9883, 0.5607, 0.0776], ["O", 0.0158, 0.8484, 0.8392], ["Ba", 0.0607, 0.3537, 0.0669], ["O", 0.9422, 0.128, 0.3602], ["Zn", 0.021, 0.1941, 0.2412], ["Zn", 0.6582, 0.3862, 0.9804], ["O", 0.3627, 0.8257, 0.827], ["O", 0.3719, 0.271, 0.1462], ["O", 0.9399, 0.6828, 0.2844], ["O", 0.0101, 0.828, 0.1144], ["Ba", 0.5136, 0.4442, 0.7502], ["Ba", 0.8119, 0.5358, 0.204], ["Zn", 0.8784, 0.5392, 0.9724], ["Ba", 0.5033, 0.3781, 0.2906], ["O", 0.5111, 0.9319, 0.4879], ["Ba", 0.3231, 0.4967, 0.4792], ["O", 0.573, 0.2857, 0.5393], ["O", 0.1255, 0.4557, 0.7538], ["Zn", 0.2125, 0.3669, 0.6594], ["O", 0.3664, 0.3714, 0.6422], ["O", 0.3869, 0.1138, 0.5776], ["Zn", 0.6426, 0.6353, 0.0729], ["Zn", 0.2952, 0.9584, 0.8875], ["Ba", 0.5043, 0.7343, 0.5327], ["O", 0.2306, 0.4358, 0.2884], ["O", 0.0063, 0.1443, 0.096], ["Ba", 0.0511, 0.493, 0.3442], ["O", 0.5681, 0.7429, 0.9966], ["O", 0.9224, 0.3894, 0.9362]]}, "structure_after_r2scan": {"lattice_angstrom": [[12.864, 0.13, 0.054], [0.13, 12.757, -0.043], [0.054, -0.043, 12.412]], "sites_fractional": [["O", 0.3545, 0.2776, 0.403], ["O", 0.9286, 0.8938, 0.4842], ["O", 0.6358, 0.9328, 0.0773], ["Ba", 0.867, 0.9614, 0.7698], ["O", 0.4208, 0.3696, 0.9071], ["Zn", 0.9827, 0.4561, 0.8023], ["Ba", 0.1072, 0.2256, 0.4692], ["Zn", 0.5098, 0.0221, 0.6056], ["Zn", 0.4422, 0.3897, 0.0607], ["Zn", 0.8329, 0.3112, 0.8547], ["Zn", 0.6389, 0.5931, 0.3844], ["O", 0.6943, 0.4463, 0.3658], ["O", 0.0637, 0.6711, 0.6578], ["O", 0.1994, 0.2481, 0.9216], ["O", 0.1863, 0.6519, 0.1514], ["Zn", 0.0571, 0.5288, 0.6078], ["Ba", 0.7871, 0.2475, 0.2752], ["Zn", 0.2439, 0.0762, 0.6217], ["Zn", 0.0731, 0.8546, 0.9773], ["Zn", 0.6134, 0.158, 0.4528], ["O", 0.4005, 0.0472, 0.9594], ["Ba", 0.8906, 0.7013, 0.4995], ["Ba", 0.2246, 0.1142, 0.0715], ["Ba", 0.3727, 0.1803, 0.8001], ["O", 0.7303, 0.5215, 0.003], ["O", 0.6346, 0.6277, 0.2264], ["O", 0.7218, 0.0775, 0.5139], ["Zn", 0.4098, 0.2653, 0.5454], ["Ba", 0.0078, 0.9439, 0.2912], ["Zn", 0.1939, 0.5976, 0.7543], ["O", 0.818, 0.9099, 0.2421], ["O", 0.9577, 0.344, 0.2494], ["Ba", 0.5381, 0.9183, 0.8666], ["O", 0.421, 0.5211, 0.1484], ["O", 0.483, 0.5818, 0.3934], ["O", 0.6858, 0.3491, 0.8332], ["Zn", 0.6818, 0.363, 0.4856], ["O", 0.3046, 0.646, 0.6643], ["Ba", 0.7077, 0.9047, 0.4139], ["O", 0.149, 0.6796, 0.8822], ["O", 0.2315, 0.0233, 0.7674], ["Ba", 0.3226, 0.7444, 0.0384], ["O", 0.1404, 0.4276, 0.5266], ["O", 0.8064, 0.2819, 0.5105], ["Zn", 0.8885, 0.3823, 0.5821], ["Zn", 0.2753, 0.2945, 0.2656], ["Ba", 0.5403, 0.146, 0.0942], ["Ba", 0.7085, 0.6499, 0.8194], ["Ba", 0.0565, 0.18, 0.7926], ["O", 0.1661, 0.0034, 0.5124], ["O", 0.7935, 0.7122, 0.0622], ["O", 0.7326, 0.8461, 0.8423], ["Zn", 0.753, 0.9983, 0.1469], ["O", 0.5671, 0.1558, 0.3121], ["Ba", 0.187, 0.8347, 0.6992], ["Zn", 0.8676, 0.7829, 0.1699], ["O", 0.7569, 0.1364, 0.1056], ["O", 0.1888, 0.2186, 0.6513], ["Zn", 0.8632, 0.1305, 0.4969], ["Zn", 0.2706, 0.5199, 0.1646], ["O", 0.9308, 0.5073, 0.5221], ["Zn", 0.2738, 0.3724, 0.9285], ["Zn", 0.7211, 0.8243, 0.9929], ["Zn", 0.0227, 0.9878, 0.5414], ["Zn", 0.8803, 0.1457, 0.0174], ["Ba", 0.38, 0.0697, 0.3772], ["Zn", 0.0442, 0.688, 0.1731], ["O", 0.6878, 0.7054, 0.474], ["O", 0.9093, 0.5937, 0.8268], ["O", 0.44, 0.7794, 0.2092], ["O", 0.2047, 0.9145, 0.0064], ["Zn", 0.4782, 0.6336, 0.2403], ["O", 0.5353, 0.6421, 0.7217], ["Ba", 0.7084, 0.1884, 0.6973], ["O", 0.9213, 0.3394, 0.722], ["Zn", 0.5506, 0.8241, 0.1304], ["O", 0.8528, 0.1526, 0.8678], ["O", 0.5568, 0.0701, 0.7356], ["Zn", 0.4068, 0.6995, 0.7625], ["O", 0.1705, 0.1822, 0.27], ["O", 0.5903, 0.3417, 0.0982], ["O", 0.2207, 0.4785, 0.0186], ["Zn", 0.0065, 0.7032, 0.8082], ["O", 0.9512, 0.098, 0.6199], ["Zn", 0.1233, 0.5939, 0.0036], ["O", 0.9921, 0.5624, 0.0804], ["O", 0.0146, 0.854, 0.8339], ["Ba", 0.0646, 0.3579, 0.0659], ["O", 0.941, 0.1289, 0.3587], ["Zn", 0.0201, 0.1983, 0.2406], ["Zn", 0.6635, 0.3887, 0.9793], ["O", 0.362, 0.8233, 0.8299], ["O", 0.375, 0.2698, 0.147], ["O", 0.9369, 0.6844, 0.2874], ["O", 0.0073, 0.8266, 0.1134], ["Ba", 0.5116, 0.441, 0.7446], ["Ba", 0.8155, 0.5333, 0.2117], ["Zn", 0.881, 0.5488, 0.9753], ["Ba", 0.5062, 0.3757, 0.2919], ["O", 0.5103, 0.934, 0.4878], ["Ba", 0.316, 0.4997, 0.4774], ["O", 0.5721, 0.2841, 0.5469], ["O", 0.1287, 0.4617, 0.7561], ["Zn", 0.2098, 0.3657, 0.661], ["O", 0.361, 0.3746, 0.6425], ["O", 0.3871, 0.1165, 0.5769], ["Zn", 0.6503, 0.6345, 0.0738], ["Zn", 0.296, 0.957, 0.8909], ["Ba", 0.498, 0.7353, 0.5293], ["O", 0.2286, 0.4394, 0.287], ["O", 0.0071, 0.1488, 0.0917], ["Ba", 0.0498, 0.4909, 0.3424], ["O", 0.5751, 0.7387, 0.9931], ["O", 0.9239, 0.3944, 0.9384]]}, "run_times": ["r²SCAN and HSE06 on the channel's crystal in our DFT code (4 atoms): 11 s on 16 vCPUs (Intel Xeon).", "melt, quench and vibrations of the glass with PET-MAD, 6 runs (114 atoms): 1,185 to 1,468 s each on 4 vCPUs (AMD EPYC, Intel Xeon).", "r²SCAN relaxation of the glass in our DFT code, 6 runs (114 atoms): 325 to 1,140 s each on 16 vCPUs (Intel Xeon).", "levels of the glass in our DFT code, once with HSE06 and twice with dielectric-dependent PBE0, 6 runs (114 atoms): 638 to 1,813 s each on 16 vCPUs (Intel Xeon).", "melt and quench of the insulator on the channel with PET-MAD, 10 runs (297 atoms): 669 to 1,508 s each on 16 vCPUs (AMD EPYC, Intel Xeon).", "r²SCAN relaxation of the stack in our DFT code, 10 runs (387 atoms): 534 to 1,315 s each on 16 vCPUs (Intel Xeon)."]}